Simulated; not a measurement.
{"material": "amorphous SiO₂/largely crystalline HfO₂ with an oxide layer of 75% Ge and 25% Dy", "family": "dipole layers between amorphous silica and largely crystalline hafnia", "design": {"dopant": "Dy", "codopant": "Ge", "share": 75}, "added_cations_1e14_per_cm2": {"Dy": 1.81, "Ge": 5.44}, "method": "Learned potentials made this structure. NEP89 quenched the two films, and PET-MAD relaxed them, and then, with every mass set to 25 u, melted the middle of the stack at 5000 K, held it at 3200 K for 4.5 ps, cooled it to 1400 K in 9 ps and then to 100 K, and relaxed it. r²SCAN in our DFT code at 500 eV (PAW, Γ point, dipole correction) then relaxed it for up to 12 steps, towards 0.12 eV/Å. Atoms tagged 0 stayed where the potentials put them, and those tagged 2 moved as one body. The undoped stacks' and crystalline oxides' values were calculated beforehand in our DFT code, with the same PAW files. A threshold shift is the vacuum step of a blank, which is the same stack with a layer of HfO₂, less this stack's. The learned potential is poor for open 4f shells, so it melted Y in place of Dy, and only the DFT relaxation tells the two apart. There Dy is trivalent, with its 4f electrons held in the core, so their levels are left out of the gap.", "check_against_measurements": "This method missed its check: for six elements, differences between mean shifts were 0.32 V off, where 0.25 was allowed and predicting no change gives 0.44. That supports a large change's direction, and not its size. The other quantities are unchecked. Measured with Dy alone, in other stacks: about −0.25 V from a 1 nm cap, of which an unknown share reached the interface (Van Elshocht et al., Journal of Vacuum Science and Technology B 27, 209, 2009). No measured shift was compared for Ge.", "limits": "There is no silicon channel, gate metal or fixed charge, and the layer was put at the interface by hand. The potentials have no explicit long-range electrostatics. PET-MAD's energies favour large dipoles more than r²SCAN's do, so it probably exaggerates differences between layers. The slab's free faces can set its gap. The melt's height is fixed by an assumed volume for each oxide, which the added thickness mostly repeats.", "note": "This is one small glass. Its step scatters from glass to glass by 0.6 to 1.2 V, depending on the layer, so only the mean of many is a prediction. A state's shares are as our DFT code divides it among the atoms, and another division would give other shares.", "caution": "Some of these results are doubtful; see the notes after them.", "zero_of_the_shifts": "The blank only adds HfO₂ to HfO₂, which should shift nothing, yet its vacuum step lies 0.26 ± 0.05 V from that of the stack with no layer, for an unknown cause. So the zero of these shifts is unsure by about that much, and those from the blank were mostly more negative than the measured ones. This layer's mean shift is negative from the blank and positive from the stack with no layer, so the calculation doesn't show which way it moves a threshold.", "threshold_shift_of_all_cells_V": {"mean": -0.14, "standard_error": 0.072, "cells": 127, "mean_from_the_stack_with_no_layer": 0.128}, "r2SCAN": {"vacuum_step_hafnia_less_silica_eV": -1.42, "slab_gap_eV": 3.881, "highest_filled_state_shares": {"Si": 0.02, "O": 0.95, "Hf": 0.01, "Ge": 0.01, "Dy": 0.01}, "lowest_empty_state_shares": {"Si": 0.01, "O": 0.56, "Hf": 0.1, "Ge": 0.31, "Dy": 0.01}, "threshold_shift_V": -0.108, "largest_force_left_eV_per_angstrom": 0.027, "dopants": {"Dy": {"effective_coordination_number": 4.77, "oxygen_bond_angstrom": 2.226, "share_of_its_oxygens_on_Si": 0.33, "share_of_its_oxygens_on_Hf": 0.44}, "Ge": {"effective_coordination_number": 3.9, "oxygen_bond_angstrom": 1.751, "share_of_its_oxygens_on_Si": 0.21, "share_of_its_oxygens_on_Hf": 0.47}}, "Si_O_Si_bridges": 45, "oxygens_on_one_Si": 6, "O_O_bonds": 0}, "structure_from_the_learned_potentials": {"cell_angstrom": [10.5, 10.5, 29.0], "elements": "Si O O O O O O O O O Si O Si O O Si Si Si O O O O Si O O O O O Si O O Si O O O Si Si O O O O O O O O Si O Si O O Si Si Si O Si Si Si Si O O Si O O Si O O O Si O O Si O O O Hf Hf Hf O O Hf Hf O O O O Hf O O O Hf O O Hf O O O Hf O O Hf Hf Hf O Hf O O O O Hf O Hf O O O Hf Hf O O O O Hf O Hf O Hf O O O O Hf O O O O O O O Hf O O O O Hf Hf Ge O O Dy Ge O O Ge Ge O Ge O Dy O O Ge O O O O O O O", "tags": "10111111100010110000100100100100111111000100100010111111100011001100011121121111111122221112121212122121122122222111212221212212122211211121122211111111111111111111111", "positions_angstrom": [[5.766, 3.884, 11.945], [1.604, 3.578, 8.547], [8.996, 1.566, 9.621], [0.267, 3.101, 10.646], [6.838, 2.674, 11.83], [8.104, 9.597, 9.646], [10.347, 0.795, 11.831], [5.71, 4.763, 10.567], [5.555, 9.478, 10.445], [5.848, 6.997, 8.91], [1.526, 3.075, 7.014], [8.261, 9.441, 5.283], [10.396, 1.552, 10.409], [1.726, 1.472, 6.949], [9.789, 7.281, 11.733], [0.59, 7.065, 10.822], [8.939, 3.014, 5.929], [4.393, 4.19, 6.956], [9.164, 0.213, 7.406], [5.529, 4.785, 5.898], [4.242, 1.216, 10.352], [5.599, 0.946, 6.112], [9.341, 0.075, 5.788], [8.024, 5.619, 12.375], [7.541, 5.536, 7.467], [2.897, 3.779, 6.351], [2.503, 1.156, 12.337], [0.413, 10.182, 5.527], [8.28, 0.438, 8.727], [1.771, 6.893, 11.893], [4.138, 5.215, 8.189], [7.196, 8.347, 5.915], [3.892, 6.526, 10.581], [7.263, 8.041, 11.679], [0.948, 0.634, 9.585], [1.018, 0.802, 12.93], [1.488, 9.62, 9.361], [3.643, 5.554, 13.189], [1.435, 9.415, 7.767], [3.192, 10.084, 5.878], [8.231, 4.339, 5.226], [1.05, 9.845, 13.639], [5.116, 2.912, 7.652], [6.744, 0.899, 8.441], [8.251, 6.57, 9.754], [7.1, 5.345, 5.908], [7.702, 2.66, 6.953], [7.386, 6.855, 8.411], [2.947, 9.484, 10.036], [7.171, 6.848, 5.228], [1.208, 4.242, 9.981], [4.889, 5.827, 9.544], [3.998, 1.563, 11.926], [4.332, 3.136, 12.228], [4.346, 10.213, 9.705], [8.304, 6.859, 11.358], [7.088, 9.452, 10.913], [1.708, 10.411, 6.51], [7.702, 8.119, 7.445], [9.097, 1.572, 5.137], [6.753, 1.3, 12.736], [0.503, 5.716, 9.873], [4.488, 10.1, 8.107], [6.295, 1.896, 7.25], [0.63, 8.402, 9.931], [2.44, 8.206, 15.415], [5.653, 8.899, 5.933], [4.717, 10.113, 6.498], [10.487, 3.394, 6.44], [2.439, 4.471, 10.998], [2.986, 5.83, 11.777], [7.398, 6.451, 15.347], [4.647, 5.967, 23.862], [1.11, 6.024, 20.21], [5.009, 5.899, 18.444], [6.086, 9.47, 22.336], [10.359, 2.406, 18.608], [2.279, 0.682, 15.739], [1.133, 0.764, 18.31], [7.742, 0.717, 19.687], [2.393, 7.754, 19.786], [6.422, 0.661, 18.105], [6.354, 2.449, 20.076], [6.324, 6.035, 20.158], [2.205, 5.969, 23.811], [0.835, 2.469, 22.33], [9.898, 9.468, 23.862], [4.971, 0.72, 22.044], [6.308, 4.324, 18.24], [5.023, 2.564, 18.297], [3.617, 9.462, 20.015], [10.22, 7.719, 22.048], [5.013, 9.589, 18.544], [4.972, 7.718, 22.049], [6.35, 9.41, 20.119], [10.221, 4.22, 22.046], [10.38, 9.585, 18.357], [2.205, 2.469, 23.804], [3.622, 6.024, 19.911], [8.751, 4.217, 23.439], [6.088, 2.468, 22.341], [7.68, 4.183, 19.7], [9.898, 5.968, 23.862], [7.726, 7.665, 19.716], [1.085, 9.476, 20.167], [4.971, 4.217, 22.048], [2.247, 0.716, 21.849], [8.872, 2.518, 20.004], [0.836, 5.969, 22.336], [2.205, 9.472, 23.809], [3.499, 4.216, 23.436], [7.456, 2.471, 23.818], [7.499, 4.214, 21.855], [3.929, 0.738, 18.244], [2.482, 4.249, 19.744], [10.421, 6.021, 18.386], [7.499, 0.724, 21.855], [1.112, 2.444, 20.24], [7.498, 7.718, 21.854], [4.646, 9.468, 23.86], [3.499, 0.717, 23.434], [8.934, 7.616, 17.804], [6.085, 5.967, 22.338], [4.873, 9.334, 16.382], [3.5, 7.717, 23.438], [7.456, 9.472, 23.809], [8.851, 9.353, 19.796], [2.249, 4.22, 21.85], [0.085, 9.478, 16.366], [8.75, 7.718, 23.438], [9.899, 2.467, 23.859], [10.22, 0.718, 22.044], [8.585, 4.025, 14.757], [4.562, 6.287, 16.24], [4.646, 2.466, 23.863], [3.602, 2.541, 19.904], [9.131, 0.768, 18.21], [2.527, 0.766, 19.771], [7.456, 5.97, 23.811], [10.495, 2.631, 16.419], [8.875, 5.931, 19.758], [2.248, 7.718, 21.854], [0.836, 9.469, 22.334], [8.752, 0.718, 23.439], [7.615, 5.285, 14.035], [3.806, 4.28, 18.089], [3.779, 7.817, 18.122], [6.23, 0.59, 15.788], [1.451, 2.208, 15.43], [5.202, 2.542, 16.292], [7.573, 9.315, 15.892], [7.659, 7.772, 16.538], [9.557, 4.158, 16.196], [2.427, 3.574, 15.449], [1.429, 9.662, 15.333], [5.14, 0.826, 12.854], [4.244, 4.417, 14.984], [6.445, 7.59, 17.981], [7.298, 1.439, 14.204], [3.878, 7.9, 16.299], [8.931, 3.977, 17.886], [7.477, 0.136, 11.908], [0.607, 1.998, 13.929], [10.342, 5.67, 16.362], [0.975, 4.227, 18.415], [1.011, 7.72, 18.293], [6.076, 4.53, 13.508]]}, "structure_after_r2SCAN": {"cell_angstrom": [10.5, 10.5, 29.0], "elements": "Si O O O O O O O O O Si O Si O O Si Si Si O O O O Si O O O O O Si O O Si O O O Si Si O O O O O O O O Si O Si O O Si Si Si O Si Si Si Si O O Si O O Si O O O Si O O Si O O O Hf Hf Hf O O Hf Hf O O O O Hf O O O Hf O O Hf O O O Hf O O Hf Hf Hf O Hf O O O O Hf O Hf O O O Hf Hf O O O O Hf O Hf O Hf O O O O Hf O O O O O O O Hf O O O O Hf Hf Ge O O Dy Ge O O Ge Ge O Ge O Dy O O Ge O O O O O O O", "tags": "10111111100010110000100100100100111111000100100010111111100011001100011121121111111122221112121212122121122122222111212221212212122211211121122211111111111111111111111", "positions_angstrom": [[5.598, 3.872, 11.915], [1.604, 3.578, 8.547], [8.997, 1.631, 9.53], [0.276, 3.128, 10.635], [6.687, 2.683, 11.789], [8.106, 9.624, 9.67], [10.251, 0.758, 11.676], [5.588, 4.749, 10.546], [5.526, 9.453, 10.432], [5.848, 6.997, 8.91], [1.526, 3.075, 7.014], [8.261, 9.441, 5.283], [10.39, 1.597, 10.319], [1.726, 1.472, 6.949], [9.749, 7.229, 11.753], [0.516, 7.106, 10.777], [8.939, 3.014, 5.929], [4.393, 4.19, 6.956], [9.164, 0.213, 7.406], [5.529, 4.785, 5.898], [4.186, 1.162, 10.397], [5.599, 0.946, 6.112], [9.341, 0.075, 5.788], [7.857, 5.64, 12.295], [7.541, 5.536, 7.467], [2.897, 3.779, 6.351], [2.402, 1.086, 12.361], [0.413, 10.182, 5.527], [8.28, 0.438, 8.727], [1.735, 7.001, 11.803], [4.138, 5.215, 8.189], [7.196, 8.347, 5.915], [3.877, 6.621, 10.53], [7.256, 8.09, 11.686], [0.977, 0.687, 9.526], [0.859, 0.765, 12.828], [1.446, 9.64, 9.353], [3.556, 5.638, 13.116], [1.435, 9.415, 7.767], [3.192, 10.084, 5.878], [8.231, 4.339, 5.226], [0.8, 9.8, 13.504], [5.116, 2.912, 7.652], [6.744, 0.899, 8.441], [8.252, 6.602, 9.745], [7.1, 5.345, 5.908], [7.702, 2.66, 6.953], [7.386, 6.855, 8.411], [2.902, 9.448, 10.021], [7.171, 6.848, 5.228], [1.182, 4.287, 9.95], [4.855, 5.854, 9.526], [3.893, 1.516, 11.959], [4.176, 3.106, 12.224], [4.305, 10.179, 9.704], [8.254, 6.885, 11.346], [7.055, 9.485, 10.909], [1.708, 10.411, 6.51], [7.702, 8.119, 7.445], [9.097, 1.572, 5.137], [6.676, 1.344, 12.731], [0.455, 5.752, 9.826], [4.488, 10.1, 8.107], [6.295, 1.896, 7.25], [0.51, 8.471, 9.922], [2.085, 8.189, 15.289], [5.653, 8.899, 5.933], [4.717, 10.113, 6.498], [10.487, 3.394, 6.44], [2.424, 4.566, 10.93], [2.94, 5.936, 11.699], [7.11, 6.482, 15.236], [4.254, 6.054, 23.664], [0.726, 6.112, 20.018], [4.641, 5.968, 18.271], [5.693, 9.557, 22.137], [9.985, 2.47, 18.426], [1.968, 0.676, 15.607], [0.765, 0.836, 18.121], [7.358, 0.79, 19.488], [2.029, 7.835, 19.595], [6.054, 0.721, 17.897], [5.971, 2.52, 19.873], [5.94, 6.125, 19.967], [1.812, 6.056, 23.613], [0.442, 2.556, 22.132], [9.505, 9.555, 23.664], [4.578, 0.806, 21.846], [5.952, 4.404, 18.045], [4.658, 2.63, 18.119], [3.237, 9.54, 19.817], [9.827, 7.806, 21.849], [4.634, 9.672, 18.346], [4.579, 7.804, 21.85], [5.961, 9.497, 19.925], [9.828, 4.306, 21.848], [10.001, 9.659, 18.178], [1.812, 2.556, 23.605], [3.239, 6.101, 19.728], [8.358, 4.304, 23.241], [5.696, 2.555, 22.142], [7.317, 4.258, 19.498], [9.505, 6.055, 23.664], [7.345, 7.745, 19.528], [0.702, 9.56, 19.977], [4.578, 4.304, 21.85], [1.854, 0.803, 21.65], [8.49, 2.596, 19.818], [0.443, 6.056, 22.138], [1.812, 9.559, 23.61], [3.106, 4.303, 23.238], [7.063, 2.558, 23.62], [7.106, 4.301, 21.657], [3.555, 0.823, 18.06], [2.109, 4.328, 19.551], [10.06, 6.119, 18.208], [7.106, 0.811, 21.657], [0.735, 2.521, 20.049], [7.105, 7.805, 21.656], [4.253, 9.554, 23.661], [3.106, 0.804, 23.236], [8.586, 7.717, 17.631], [5.692, 6.054, 22.14], [4.499, 9.397, 16.189], [3.107, 7.804, 23.239], [7.063, 9.559, 23.61], [8.467, 9.429, 19.613], [1.856, 4.307, 21.651], [-0.28, 9.534, 16.192], [8.357, 7.805, 23.24], [9.506, 2.554, 23.661], [9.827, 0.805, 21.846], [8.381, 4.067, 14.592], [4.251, 6.33, 16.094], [4.254, 2.553, 23.664], [3.225, 2.62, 19.719], [8.758, 0.84, 18.031], [2.15, 0.844, 19.578], [7.063, 6.056, 23.612], [10.22, 2.678, 16.257], [8.489, 6.004, 19.552], [1.855, 7.805, 21.655], [0.443, 9.556, 22.136], [8.358, 0.805, 23.24], [7.394, 5.334, 13.936], [3.446, 4.348, 17.904], [3.426, 7.883, 17.943], [5.869, 0.649, 15.572], [1.176, 2.221, 15.281], [4.878, 2.602, 16.113], [7.204, 9.37, 15.667], [7.316, 7.855, 16.362], [9.308, 4.214, 16.042], [2.148, 3.591, 15.259], [1.104, 9.658, 15.208], [5.054, 0.842, 12.93], [4.003, 4.433, 14.887], [6.092, 7.676, 17.789], [7.206, 1.512, 14.197], [3.557, 7.933, 16.121], [8.578, 4.026, 17.681], [7.389, 0.187, 11.896], [0.368, 1.974, 13.771], [10.04, 5.751, 16.199], [0.599, 4.308, 18.242], [0.659, 7.806, 18.109], [5.884, 4.539, 13.443]]}, "notes_on_the_results": {"known_limit": "Where our DFT code holds a lanthanide's 4f shell in the core, it uses pslibrary's PAW files with an added f projector. That projector was set by agreement with VASP, so a repeat in VASP isn't wholly independent. "}, "run_times": ["melt and quench of 2 cells with the learned potential PET-MAD, 64 runs (167 atoms): 2,056 to 4,812 s each on 4 vCPUs (AMD EPYC, Intel Xeon).", "r²SCAN relaxation in our DFT code, 127 runs (167 atoms): 103 to 2,742 s each on 16 vCPUs (AMD EPYC, Intel Xeon).", "HSE06 single point in our DFT code, 4 runs (167 atoms): 572 to 2,752 s each on 16 vCPUs (AMD EPYC, Intel Xeon)."]}